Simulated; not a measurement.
{"formula": "LaNi2P2", "space_group": "I4/mmm", "property": "surface energy and work function", "of": {"face": "(0 0 1)", "terminations": ["La, with P at 1.52 Å beneath it as cut", "P, with 2 Ni at 1.12 Å beneath it as cut"]}, "method": {"name": "r²SCAN on a slab", "program": "dft", "known_error": "In our r²SCAN tests, work functions were 0.2 eV too low on average and up to 0.7 (37 faces of 16 crystals), and five elements' mean surface energies within 21% of measurement; compounds' are untested."}, "notes": ["The slab has no spin, so any moment that Ni would take up at the face is left out.", "The surface stress is rough: in our test on one face of a metal, it went from 0.8 to 1.9 N/m with the mesh and the thickness.", "The cut breaks 26.3 La–Ni (3.28 Å) and 26.3 La–P (3.15 Å) bonds per nm², for the two new faces together.", "The slab's two sides differ, so its energy and stress are their means, and any pair of numbers is in the order of the terminations.", "The slab is bare and stoichiometric. A learned potential (PET-OMat) chose its cut and starting positions, from which r²SCAN relaxed it, with its middle held. A reconstruction may have been missed, and no other thickness was tried."], "caution": "The crystal's structure or ground state is in some doubt; see the notes after the results.", "values": {"mean_surface_energy_J_per_m2": 1.3, "work_function_eV": [2.89, 5.02], "mean_tensile_surface_stress_averaged_over_directions_N_per_m": -0.3, "outer_atoms_move_out_from_slab_middle_A": [{"La": -0.32}, {"P": -0.12}]}, "structure": {"cell": {"a": 3.902, "c": 10.529}, "sites": [["La", "2a", 0, 0, 0], ["Ni", "4d", 0, 0.5, 0.25], ["P", "4e", 0, 0, 0.3559]], "relaxed_in": "r²SCAN", "starting_structure": "a measured one from the Crystallography Open Database", "slab": {"atoms": 30, "thickness_A": 15.8, "surface_cell": {"a": 3.9, "b": 7.8, "gamma": 90.0}}}, "ground_state": {"method": "r²SCAN", "program": "dft", "energy_above_hull_meV_per_atom": 14, "magnetic_order": "none"}, "notes_on_the_results": {"notes": ["Relaxing doubles the face's cell.", "Another cut of this face gives 1.21 J/m².", "The remaining notes are on the crystal's structure and ground state.", "Its cell's c ends 9% longer than in the measured structure from which it began, which is beyond the usual error."]}, "run_times": {"this_property": ["The learned potential PET-OMat, first guess at the structure, which DFT may not use (5 atoms): 9 s on 4 vCPUs (AMD EPYC).", "The learned potential PET-OMat, screening and relaxations of candidate slabs, 3 runs (at most 112 atoms): from 39 s (1 face) to 2.4 min (12 faces) on 16 vCPUs (AMD EPYC), summing to 3.7 min.", "r²SCAN relaxation in a fixed cell, 4 runs (cell with vacuum): from 35 s (20 atoms, 100 k-points, 6 steps) to 1.7 min (30 atoms, 50 k-points, 5 steps) on 16 vCPUs (AMD EPYC), summing to 4.7 min.", "r²SCAN single point, 5 runs: from 35 s (20 atoms, 196 k-points, cell with vacuum) to 70 s (30 atoms, 98 k-points, cell with vacuum) on 16 vCPUs (AMD EPYC), summing to 3.9 min.", "r²SCAN single point, 2 runs (5 atoms): 61 s (3,528 k-points) and 73 s (2,450 k-points) on 4 vCPUs (AMD EPYC).", "Together these used 3.4 vCPU-hours.", "These runs were for 4 cuts of its faces together."]}}